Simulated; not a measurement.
{"series": "SiI2* → SiI* + I* on NbSi₂(10-12)", "what_changes": "the layer that covers the face", "about": "These values are gathered from the members' own records, and the series may have further members that aren't given here. A pair of members is compared in the methods that have both. The methods disagree on it if two put it in opposite orders, each by more than any stated margin, and it's otherwise too close to tell if one is within that margin. Signs are counted likewise. A percentage is null where the mean size is within the margin. Agreement between methods doesn't show that they're right.", "quantities": [{"quantity": "the top above the free molecule, in eV", "methods_and_checks": ["Plane-wave PAW DFT. rev-vdW-DF2 made the structures and vibrations, from starts that learned potentials proposed, and r²SCAN+rVV10, optB88-vdW and RPBE are single points on those structures. optB88-vdW is close kin to rev-vdW-DF2, so their agreement shows little. RPBE has no dispersion, so it binds large fragments too weakly, to the slab and to each other. A star marks what is adsorbed. Energies are electronic, with no zero-point energy unless they say so. PET-MAD ran with D3 dispersion. A covered cell keeps its whole layer, and no barrier to getting through that is counted. Against 15 barriers of small molecules on Ru, Rh, Ir and NiAl, derived from measurements (three are those of functionals that match molecular beams, one of them RPBE), the mean absolute error was 0.41 eV (46% of the mean size) in rev-vdW-DF2, 0.50 (55%) in r²SCAN+rVV10, 0.35 (39%) in optB88-vdW and 0.16 (18%) in RPBE. On average rev-vdW-DF2 put the 7 from the gas 0.56 eV (77%) too low, the 5 splittings on the surface 0.29 eV (31%) too low and the 3 recombinations 0.28 eV (22%) too high. In rev-vdW-DF2, 29 differences between them of over 0.2 eV (0.87 on average) were 58% off, and 86% had the right sign. So rev-vdW-DF2 missed our pass mark (0.2 eV and 25%, with differences under 50% off and 85% right in sign). RPBE met it. Trends between faces are barely tested. No measured case had a halogen, a precursor or a large ligand, or was on Mo or a silicide. That check is of clean faces. Among spectators only two values were checked, water's binding among O on Ru and CO's barrier to burning among O on Rh (with 0.44 of a layer, against the measured 0.5), and the mean absolute error was 0.18 eV (20% of the mean size) in rev-vdW-DF2, 0.33 (37%) in r²SCAN+rVV10, 0.18 (21%) in optB88-vdW and 0.27 (30%) in RPBE. These are too few for a pass."], "members": [{"member": "none", "rev-vdW-DF2": -2.35, "r²SCAN+rVV10": -2.6, "optB88-vdW": -2.26, "RPBE": -1.41}, {"member": "Si*, 24 in the cell, or 15.6 a nm²", "note": "Its own record lists doubts. ", "rev-vdW-DF2": -2.47, "r²SCAN+rVV10": -2.78, "optB88-vdW": -2.84, "RPBE": -1.34}], "agreement": {"margin": 0.05, "all methods but RPBE": {"on_each_member's_sign": {"agree": 2, "disagree": 0}, "on_each_pair's_order": {"agree": 1, "disagree": 0}}, "all methods": {"on_each_member's_sign": {"agree": 2, "disagree": 0}, "on_each_pair's_order": {"agree": 0, "disagree": 1}}, "r²SCAN+rVV10 against rev-vdW-DF2": {"on_each_member's_sign": {"agree": 2, "disagree": 0}, "on_each_pair's_order": {"agree": 1, "disagree": 0}, "mean_difference": -0.28, "mean_absolute_difference_as_percent_of_the_mean_size": 11.6, "mean_absolute_difference_in_changes_between_members_as_percent_of_their_mean_size": 50.0}, "optB88-vdW against rev-vdW-DF2": {"on_each_member's_sign": {"agree": 2, "disagree": 0}, "on_each_pair's_order": {"agree": 1, "disagree": 0}, "mean_difference": -0.14, "mean_absolute_difference_as_percent_of_the_mean_size": 9.5, "mean_absolute_difference_in_changes_between_members_as_percent_of_their_mean_size": 383.3}, "RPBE against rev-vdW-DF2": {"on_each_member's_sign": {"agree": 2, "disagree": 0}, "on_each_pair's_order": {"agree": 0, "disagree": 1}, "mean_difference": 1.04, "mean_absolute_difference_as_percent_of_the_mean_size": 42.9, "mean_absolute_difference_in_changes_between_members_as_percent_of_their_mean_size": 158.3}}}]}